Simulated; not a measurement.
{"formula": "La8Zr", "space_group": "I4/mmm", "property": "electric field gradients and quadrupole couplings", "method": {"name": "r²SCAN", "program": "dft", "known_error": "In our tests on 74 crystals, 83 quadrupole couplings of various elements lay typically 10% from the measured ones, and within 25% four times in five, though small ones can be far off."}, "notes": ["The gradients are for atoms at rest. Vzz is the tensor's principal value of largest size. A coupling is the size of eQVzz/h, for the isotope's tabulated quadrupole moment Q (Stone, IAEA, INDC(NDS)-0833, 2021). A site's number counts its element's sites in the structure's order."], "caution": "Some of these results are doubtful; see the notes after them.", "structure": {"cell": {"a": 11.068, "c": 5.134}, "sites": [["La", "8h", 0.3427, 0.3427, 0], ["La", "8i", 0.3214, 0, 0], ["Zr", "2a", 0, 0, 0]], "relaxed_in": "r²SCAN", "starting_structure": "a guess, made by putting other elements into a known structure and scaling its cell"}, "values": {"sites": {"La1": {"Vzz_1e21_V_per_m2": 7.73, "asymmetry": 0.16, "Vzz_axis": "at right angles to c", "isotope": "139La", "quadrupole_coupling_size_MHz": 38.5, "highest_NQR_line_MHz": 8.23}, "La2": {"Vzz_1e21_V_per_m2": -4.35, "asymmetry": 0.76, "Vzz_axis": "at right angles to c (along its bonds to La and Zr)", "isotope": "139La", "quadrupole_coupling_size_MHz": 21.7, "highest_NQR_line_MHz": 4.36}, "Zr": {"Vzz_1e21_V_per_m2": 1.18, "asymmetry": 0.0, "isotope": "91Zr", "quadrupole_coupling_size_MHz": 5.0, "highest_NQR_line_MHz": 1.5}}}, "ground_state": {"method": "r²SCAN", "program": "dft", "energy_above_hull_meV_per_atom": 66, "magnetic_order": "none"}, "notes_on_the_results": {"notes": ["At Zr, a coarser mesh of k-points may change the gradient by up to a quarter, or by 0.04 × 10²¹ V/m² where it is small."]}, "run_times": {"this_property": ["r²SCAN single point with electric field gradients, 2 runs (9 atoms): 11 s (648 k-points) and 15 s (1,296 k-points) on 16 vCPUs (AMD EPYC)."]}}